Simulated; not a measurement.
{"formula": "PbTe", "space_group": "Fm-3m", "property": "Raman spectrum", "method": {"name": "harmonic modes at Γ, from force constants by displacements in r²SCAN+rVV10, and Born charges by perturbation theory in r²SCAN", "program": "The DFT code, with our own scripts for the modes and their symmetries", "known_error": "In our tests on 40 insulators, half of 110 measured Raman lines were met within 1.4%, and nine in ten within 7%."}, "notes": ["The vibrations are calculated without spin–orbit coupling, which can shift them with such heavy atoms.", "The remaining notes are on the crystal's structure and ground state.", "The ground state's two gaps alone don't show whether spin–orbit coupling has inverted the bands.", "Without spin–orbit coupling, the gap in r²SCAN+rVV10 of a compound of Pb, Bi or Po can be far wider than the real one, as it is in PbTe and Bi₂Te₃.", "With spin–orbit coupling a gap in r²SCAN+rVV10 is usually too narrow, unless the bands are inverted, so it needn't be nearer the real one than the gap without."], "structure": {"cell": {"a": 6.492}, "sites": [["Pb", "4a", 0, 0, 0], ["Te", "4b", 0.5, 0.5, 0.5]], "relaxed_in": "r²SCAN+rVV10", "starting_structure": "a measured one from the Crystallography Open Database"}, "values": {"lines_allowed_by_symmetry": 0, "strongest_line_cm-1": null, "strongest_line_percent_of_area": null, "strongest_line_efficiency_1e-9_per_cm_per_sr": 0, "total_efficiency_1e-9_per_cm_per_sr": 0, "lines": [], "optical_modes_by_where_symmetry_allows_them": {"infrared": "T1u"}, "mean_electronic_permittivity": 23.45}, "measured": ["The measured highest zone-centre phonon that isn't an LO mode is 31.7 cm⁻¹, a transverse optical mode, at 300 K (quoted by Zhang et al., Physical Review B, 2009).", "A measured frequency includes anharmonicity, which a harmonic one leaves out, and a mode that the measurement doesn't see can lie higher.", "Measured: electronic permittivity 33 (cubic).", "Measured: electronic permittivity 32.6 (rock-salt).", "Measured: electronic permittivity 33 (300 K)."], "ground_state": {"method": "r²SCAN+rVV10", "program": "dft", "energy_above_hull_meV_per_atom": 0, "magnetic_order": "none"}, "notes_on_the_results": {"notes": ["There is no first-order Raman line. Weaker scattering by pairs of phonons isn't calculated.", "A separate calculation of its harmonic spectrum, by frozen waves, found no imaginary mode at its own wavevectors."]}, "run_times": {"this_property": ["r²SCAN+rVV10 finite-difference Γ-point phonons with their ground state (2 atoms, 7×7×7 k-mesh): 39 s on 4 vCPUs (Intel Xeon).", "r²SCAN+rVV10 finite-difference Γ-point phonons with their ground state (2 atoms, 11×11×11 k-mesh): 8 s on 16 vCPUs (Intel Xeon).", "r²SCAN DFPT permittivity and Born charges with their ground state (2 atoms, 7×7×7 k-mesh, 12×12×12 k-mesh for the field's response in a reduced basis): 47 s on 4 vCPUs (Intel Xeon).", "Together these used 7.9 vCPU-minutes."]}}